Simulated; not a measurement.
{"material": "Ta on O-terminated diamond(111)", "family": "contacts to diamond", "design": {"semiconductor": "diamond", "face": "(111)", "contact": "Ta", "termination": "O"}, "name": "Ta on O-terminated diamond(111)", "semiconductor": "diamond", "semiconductor_face": "(111)", "contact": "Ta", "contact_structure": "bcc", "contact_space_group": "Im-3m", "spin": "none, so any magnetic order is left out", "terminating_element": "O", "segregated_element": null, "method": "Periodic cells of alternating semiconductor and contact, each with two interfaces and its own orientation of the contact, which takes the strain. The learned potential PET-MAD chose each cell's endings and arrangement. Our DFT code then relaxed all but the semiconductor's middle in r²SCAN (PAW, 480 eV). A barrier joins r²SCAN's Fermi level to the bulk's HSE06 band edges through the electrostatic potential in that middle, with spin–orbit coupling in the valence edge. It and the interface energy are means of the cell's two interfaces. The interface energy is against the bulk semiconductor and the strained contact, whose strain energy is the learned potential's, at the chemical potentials given, which are in the middle of any range that is left free, and against the pure element for any added atoms. That with no reservoir has each cell at the potentials that favour it least, of those that the two crystals allow. A relaxation has settled once its forces are under 0.12 eV/Å and the next step promises under 0.03 eV, or once they are under 0.35 eV/Å and two steps have gained under 0.03 eV.", "check_against_measurements": {"summary": "This method failed its comparison with measurements on such contacts. Against published hole barriers of 38 contacts on bare or terminated diamond, it was 0.62 eV off (root mean square), and 0.31 eV too high on average. The difference between two contacts or terminations was 0.66 eV off, which ties with the 0.67 eV of predicting none. Compounds and interface energies are unchecked. That comparison came before terminated faces were made to keep their order, and a rerun of most of those cases was no better. The calculated gap is 5.30 eV, against a measured 5.47 (as quoted by Baumann and Nemanich, Journal of Applied Physics 83, 2072, 1998). So these values are this method's, and aren't known to be a real contact's.", "properties": {}}, "notes": ["the interface energy includes the added atoms' binding, against their own gas or crystal, so it can be negative", "every interface is clean and at 0 K; the search lets the outer 3 to 4 Å of each crystal mix, which for a reactive metal can take up most or all of the contact, as that may be only 11 Å thick", "the search is short and can miss the lowest arrangement, and the barriers have no image lowering or band bending", "the k-mesh is shifted to leave out the zone's centre, so states at a band's very edge aren't sampled; a negative barrier means that the Fermi level lies in the band, and its size is rough", "VASP supplied the band edges' small steps from the k-mesh to the true extrema, and the spin–orbit shift", "each face has one terminating atom for each of its outer atoms, and the search favoured arrangements that keep that layer on it under the contact"], "electron_barrier_eV": 3.21, "hole_barrier_eV": 2.09, "hse06_band_gap_eV": 5.3, "interface_energy_J_per_m2": -5.91, "interface_energy_with_no_reservoir_J_per_m2": -5.91, "values_are": "means over the cells", "cells_without_a_result": 0, "barrier_standard_error_eV": 0.26, "barrier_standard_error_is": "from the 0.52 eV by which such a contact's cells usually scatter", "chemical_potentials_against_the_elements_eV": {"C": 0.0, "Ta": 0.0}, "cells": [{"contact_face": "(110)", "contact_strains_percent": [6.7, -6.7], "area_angstrom2": 38.4, "formula": "C126O14Ta30", "electron_barrier_eV": 3.2, "hole_barrier_eV": 2.1, "interface_energy_J_per_m2": -6.0, "k_mesh": [6, 4, 1], "largest_force_eV_per_angstrom": 0.304, "relaxation_settled": true, "thickest_mixed_layer_angstrom": 0.0, "contact_atoms": 30, "contact_atoms_over_3.6_angstrom_from_the_semiconductors": 20, "structure_from_the_learned_potential": {"lattice_angstrom": [[0.0, 4.361, 0.0], [-8.812, -2.18, 0.0], [0.006, 0.131, 34.369]], "species": ["Ta", "Ta", "Ta", "Ta", "Ta", "Ta", "Ta", "Ta", "Ta", "Ta", "O", "O", "O", "O", "O", "O", "O", "C", "C", "C", "C", "C", "C", "C", "C", "C", "C", "C", "C", "C", "C", "C", "C", "C", "C", "C", "C", "C", "C", "C", "C", "C", "C", "C", "C", "C", "C", "C", "C", "C", "C", "C", "C", "C", "C", "C", "C", "C", "C", "C", "C", "C", "C", "C", "C", "C", "C", "C", "C", "C", "C", "C", "C", "C", "C", "C", "C", "C", "C", "C", "C", "C", "C", "C", "C", "C", "C", "C", "C", "C", "C", "C", "C", "C", "C", "C", "C", "C", "C", "C", "C", "C", "C", "C", "C", "C", "C", "C", "C", "C", "C", "C", "C", "C", "C", "C", "C", "C", "C", "C", "C", "C", "C", "C", "C", "C", "C", "C", "C", "C", "C", "C", "C", "C", "C", "C", "C", "C", "C", "C", "C", "C", "C", "O", "O", "O", "O", "O", "O", "O", "Ta", "Ta", "Ta", "Ta", "Ta", "Ta", "Ta", "Ta", "Ta", "Ta", "Ta", "Ta", "Ta", "Ta", "Ta", "Ta", "Ta", "Ta", "Ta", "Ta"], "cartesian_positions_angstrom": [[-5.046, -0.467, -13.71], [-3.28, 1.737, -13.653], [-6.81, 1.737, -13.65], [-8.565, -0.393, -13.634], [-1.524, 3.968, -13.636], [-3.379, -0.48, -11.389], [-6.707, -0.479, -11.386], [-5.043, 1.64, -11.379], [-1.488, 1.908, -11.351], [-8.603, 1.909, -11.351], [-5.037, 3.052, -9.922], [-6.287, 0.811, -9.877], [-1.229, 0.589, -9.868], [-3.793, 0.811, -9.876], [-0.03, 2.765, -9.873], [-7.57, -1.484, -9.852], [-2.52, 2.874, -9.855], [-5.033, 2.938, -8.497], [-6.295, 0.746, -8.482], [-3.774, 0.744, -8.479], [-1.245, 0.692, -8.466], [-0.013, 2.873, -8.474], [-7.557, -1.459, -8.459], [-2.514, 2.897, -8.463], [-5.036, 1.466, -7.976], [-6.291, -0.718, -7.967], [-3.776, -0.718, -7.968], [-7.559, 1.445, -7.959], [-2.511, 1.446, -7.958], [-0.002, 1.439, -7.943], [-1.258, 3.615, -7.946], [-6.29, -0.712, -6.422], [-5.035, 1.48, -6.43], [-3.779, -0.707, -6.425], [-7.558, 1.458, -6.416], [-2.516, 1.458, -6.417], [-8.812, -0.732, -6.41], [-1.255, 3.636, -6.412], [-6.297, 2.193, -5.91], [-3.777, 2.199, -5.907], [-5.034, 0.02, -5.909], [-7.553, 0.005, -5.902], [-2.517, 0.004, -5.904], [-1.256, 2.184, -5.894], [0.0, 0.001, -5.893], [-6.302, 2.182, -4.365], [-7.556, -0.002, -4.362], [-3.78, 2.184, -4.364], [-5.04, 0.0, -4.368], [-2.524, 0.0, -4.36], [-1.265, 2.176, -4.355], [-8.814, -2.186, -4.356], [-5.04, 2.908, -3.853], [-2.524, 2.906, -3.847], [-3.786, 0.731, -3.854], [-8.814, 0.72, -3.846], [-1.261, 0.723, -3.843], [-6.297, 0.725, -3.853], [-7.557, -1.452, -3.845], [-5.036, 2.907, -2.313], [-2.518, 2.907, -2.313], [-3.777, 0.727, -2.313], [-8.812, 0.727, -2.313], [-1.259, 0.727, -2.313], [-6.294, 0.727, -2.313], [-7.553, -1.454, -2.313], [-3.777, -0.727, -1.799], [-1.259, 3.634, -1.799], [-2.518, 1.454, -1.799], [-7.553, 1.454, -1.799], [0.0, 1.454, -1.799], [-5.036, 1.454, -1.799], [-6.294, -0.727, -1.799], [-3.777, -0.727, -0.257], [-1.259, 3.634, -0.257], [-2.518, 1.454, -0.257], [-7.553, 1.454, -0.257], [0.0, 1.454, -0.257], [-5.036, 1.454, -0.257], [-6.294, -0.727, -0.257], [-2.518, 0.0, 0.257], [0.0, 4.361, 0.257], [-1.259, 2.18, 0.257], [-6.294, 2.18, 0.257], [-7.553, 0.0, 0.257], [-3.777, 2.18, 0.257], [-5.036, 0.0, 0.257], [-2.518, 0.0, 1.799], [0.0, 4.361, 1.799], [-1.259, 2.18, 1.799], [-6.294, 2.18, 1.799], [-7.553, 0.0, 1.799], [-3.777, 2.18, 1.799], [-5.036, 0.0, 1.799], [-1.259, 0.727, 2.313], [-7.553, -1.454, 2.313], [-8.812, 0.727, 2.313], [-5.036, 2.907, 2.313], [-6.294, 0.727, 2.313], [-2.518, 2.907, 2.313], [-3.777, 0.727, 2.313], [-1.261, 0.73, 3.847], [-7.549, -1.452, 3.847], [-8.813, 0.728, 3.842], [-5.04, 2.904, 3.855], [-6.294, 0.724, 3.851], [-2.524, 2.908, 3.846], [-3.78, 0.726, 3.853], [-7.556, 1.454, 4.357], [-1.261, 3.634, 4.359], [-2.521, 1.456, 4.358], [-8.81, -0.726, 4.356], [-6.295, -0.727, 4.37], [-5.038, 1.449, 4.369], [-3.78, -0.727, 4.362], [-1.262, 3.634, 5.897], [-7.558, 1.446, 5.9], [-8.817, -0.728, 5.894], [-2.52, 1.453, 5.898], [-6.299, -0.735, 5.914], [-3.776, -0.736, 5.908], [-5.042, 1.442, 5.912], [-1.26, 2.184, 6.412], [-0.004, 4.364, 6.408], [-2.516, 0.002, 6.415], [-7.562, -0.002, 6.418], [-3.781, 2.166, 6.419], [-6.301, 2.166, 6.422], [-5.037, -0.018, 6.423], [-1.257, 2.199, 7.944], [-0.004, 0.018, 7.94], [-2.507, 0.007, 7.956], [-7.561, 0.007, 7.959], [-3.777, 2.167, 7.964], [-6.292, 2.166, 7.969], [-5.033, -0.02, 7.967], [-7.556, -1.448, 8.455], [-2.517, 2.912, 8.457], [-1.244, 0.764, 8.465], [-0.013, 2.943, 8.465], [-3.775, 0.704, 8.474], [-6.292, 0.702, 8.475], [-5.034, 2.872, 8.491], [-2.509, 2.937, 9.85], [-7.558, -1.419, 9.85], [-1.223, 0.863, 9.866], [-6.286, 0.638, 9.873], [-3.787, 0.641, 9.872], [-0.028, 3.049, 9.867], [-5.033, 2.758, 9.917], [-8.599, -0.453, 11.349], [-1.488, 3.91, 11.349], [-5.04, -0.195, 11.378], [-3.38, 1.931, 11.383], [-6.705, 1.928, 11.384], [-1.522, 1.836, 13.63], [-6.808, -0.294, 13.647], [-8.561, 1.835, 13.63], [-3.275, -0.292, 13.648], [-5.042, 1.91, 13.703], [-3.268, 1.873, 15.995], [-5.04, -0.305, 16.001], [-6.813, 1.873, 15.995], [-8.568, -0.31, 15.994], [-1.512, -0.31, 15.994], [-5.04, 1.871, 18.362], [-6.811, -0.307, 18.371], [-8.566, 1.877, 18.374], [-1.512, 1.878, 18.373], [-3.269, -0.307, 18.371]]}, "structure_relaxed_in_r2scan": {"lattice_angstrom": [[0.0, 4.361, 0.0], [-8.812, -2.18, 0.0], [0.008, 0.165, 34.409]], "species": ["Ta", "Ta", "Ta", "Ta", "Ta", "Ta", "Ta", "Ta", "Ta", "Ta", "O", "O", "O", "O", "O", "O", "O", "C", "C", "C", "C", "C", "C", "C", "C", "C", "C", "C", "C", "C", "C", "C", "C", "C", "C", "C", "C", "C", "C", "C", "C", "C", "C", "C", "C", "C", "C", "C", "C", "C", "C", "C", "C", "C", "C", "C", "C", "C", "C", "C", "C", "C", "C", "C", "C", "C", "C", "C", "C", "C", "C", "C", "C", "C", "C", "C", "C", "C", "C", "C", "C", "C", "C", "C", "C", "C", "C", "C", "C", "C", "C", "C", "C", "C", "C", "C", "C", "C", "C", "C", "C", "C", "C", "C", "C", "C", "C", "C", "C", "C", "C", "C", "C", "C", "C", "C", "C", "C", "C", "C", "C", "C", "C", "C", "C", "C", "C", "C", "C", "C", "C", "C", "C", "C", "C", "C", "C", "C", "C", "C", "C", "C", "C", "O", "O", "O", "O", "O", "O", "O", "Ta", "Ta", "Ta", "Ta", "Ta", "Ta", "Ta", "Ta", "Ta", "Ta", "Ta", "Ta", "Ta", "Ta", "Ta", "Ta", "Ta", "Ta", "Ta", "Ta"], "cartesian_positions_angstrom": [[-5.034, -0.529, -13.754], [-3.275, 1.696, -13.68], [-6.794, 1.699, -13.693], [-8.542, -0.42, -13.64], [-1.524, 3.941, -13.632], [-3.393, -0.496, -11.393], [-6.674, -0.495, -11.397], [-5.036, 1.627, -11.4], [-1.519, 1.887, -11.372], [-8.539, 1.887, -11.374], [-5.034, 3.066, -9.937], [-6.294, 0.822, -9.881], [-1.22, 0.604, -9.872], [-3.774, 0.822, -9.883], [-0.03, 2.781, -9.873], [-7.568, -1.474, -9.857], [-2.5, 2.883, -9.856], [-5.034, 2.944, -8.51], [-6.294, 0.753, -8.49], [-3.776, 0.751, -8.492], [-1.246, 0.703, -8.483], [-0.011, 2.885, -8.483], [-7.56, -1.452, -8.471], [-2.514, 2.907, -8.469], [-5.033, 1.475, -7.984], [-6.295, -0.713, -7.981], [-3.777, -0.711, -7.979], [-7.56, 1.456, -7.964], [-2.511, 1.451, -7.969], [-0.003, 1.447, -7.95], [-1.258, 3.627, -7.949], [-6.296, -0.716, -6.43], [-5.034, 1.475, -6.435], [-3.775, -0.708, -6.431], [-7.559, 1.46, -6.423], [-2.516, 1.462, -6.424], [-8.808, -0.727, -6.416], [-1.255, 3.636, -6.415], [-6.296, 2.187, -5.919], [-3.778, 2.197, -5.918], [-5.037, 0.016, -5.922], [-7.552, 0.01, -5.911], [-2.513, 0.009, -5.911], [-1.255, 2.183, -5.905], [-0.0, 0.003, -5.906], [-6.298, 2.181, -4.375], [-7.554, 0.0, -4.374], [-3.778, 2.187, -4.374], [-5.036, 0.004, -4.374], [-2.523, 0.002, -4.37], [-1.26, 2.177, -4.366], [-8.812, -2.182, -4.369], [-5.04, 2.908, -3.856], [-2.517, 2.908, -3.855], [-3.778, 0.732, -3.855], [-8.812, 0.725, -3.855], [-1.26, 0.724, -3.854], [-6.297, 0.726, -3.856], [-7.554, -1.451, -3.855], [-5.036, 2.907, -2.313], [-2.518, 2.907, -2.313], [-3.777, 0.727, -2.313], [-8.812, 0.727, -2.313], [-1.259, 0.727, -2.313], [-6.294, 0.727, -2.313], [-7.553, -1.454, -2.313], [-3.777, -0.727, -1.799], [-1.259, 3.634, -1.799], [-2.518, 1.454, -1.799], [-7.553, 1.454, -1.799], [0.0, 1.454, -1.799], [-5.036, 1.454, -1.799], [-6.294, -0.727, -1.799], [-3.777, -0.727, -0.257], [-1.259, 3.634, -0.257], [-2.518, 1.454, -0.257], [-7.553, 1.454, -0.257], [0.0, 1.454, -0.257], [-5.036, 1.454, -0.257], [-6.294, -0.727, -0.257], [-2.518, 0.0, 0.257], [0.0, 4.361, 0.257], [-1.259, 2.18, 0.257], [-6.294, 2.18, 0.257], [-7.553, 0.0, 0.257], [-3.777, 2.18, 0.257], [-5.036, 0.0, 0.257], [-2.518, 0.0, 1.799], [0.0, 4.361, 1.799], [-1.259, 2.18, 1.799], [-6.294, 2.18, 1.799], [-7.553, 0.0, 1.799], [-3.777, 2.18, 1.799], [-5.036, 0.0, 1.799], [-1.259, 0.727, 2.313], [-7.553, -1.454, 2.313], [-8.812, 0.727, 2.313], [-5.036, 2.907, 2.313], [-6.294, 0.727, 2.313], [-2.518, 2.907, 2.313], [-3.777, 0.727, 2.313], [-1.262, 0.728, 3.851], [-7.551, -1.451, 3.855], [-8.811, 0.723, 3.855], [-5.038, 2.903, 3.856], [-6.299, 0.73, 3.857], [-2.515, 2.911, 3.855], [-3.773, 0.726, 3.855], [-7.556, 1.457, 4.373], [-1.256, 3.638, 4.366], [-2.518, 1.456, 4.368], [-8.815, -0.73, 4.367], [-6.292, -0.726, 4.375], [-5.034, 1.447, 4.373], [-3.78, -0.73, 4.371], [-1.261, 3.633, 5.903], [-7.553, 1.449, 5.911], [-8.814, -0.731, 5.904], [-2.518, 1.454, 5.908], [-6.299, -0.73, 5.918], [-3.775, -0.737, 5.914], [-5.042, 1.444, 5.918], [-1.257, 2.181, 6.415], [-0.002, 4.358, 6.414], [-2.517, 0.001, 6.423], [-7.562, -0.002, 6.425], [-3.781, 2.168, 6.428], [-6.297, 2.176, 6.43], [-5.034, -0.016, 6.43], [-1.26, 2.188, 7.95], [-0.004, 0.011, 7.948], [-2.513, 0.005, 7.968], [-7.56, 0.002, 7.967], [-3.776, 2.166, 7.977], [-6.298, 2.168, 7.98], [-5.036, -0.022, 7.981], [-7.562, -1.452, 8.471], [-2.515, 2.911, 8.468], [-1.248, 0.753, 8.483], [-0.014, 2.934, 8.479], [-3.78, 0.704, 8.49], [-6.294, 0.702, 8.49], [-5.035, 2.872, 8.508], [-2.503, 2.928, 9.853], [-7.569, -1.429, 9.856], [-1.224, 0.853, 9.871], [-6.293, 0.636, 9.88], [-3.777, 0.632, 9.88], [-0.032, 3.034, 9.869], [-5.038, 2.748, 9.935], [-8.559, -0.435, 11.369], [-1.537, 3.93, 11.373], [-5.038, -0.175, 11.399], [-3.398, 1.948, 11.395], [-6.684, 1.947, 11.392], [-1.535, 1.865, 13.638], [-6.802, -0.252, 13.677], [-8.552, 1.864, 13.63], [-3.281, -0.252, 13.693], [-5.043, 1.975, 13.753], [-3.251, 1.906, 16.025], [-5.033, -0.268, 16.041], [-6.824, 1.9, 16.013], [-8.579, -0.286, 16.004], [-1.5, -0.285, 16.013], [-5.036, 1.867, 18.366], [-6.818, -0.306, 18.383], [-8.568, 1.883, 18.394], [-1.49, 1.885, 18.404], [-3.246, -0.302, 18.394]]}}, {"contact_face": "(110)", "contact_strains_percent": [1.6, -6.7], "area_angstrom2": 43.9, "formula": "C160O16Ta36", "electron_barrier_eV": 3.16, "hole_barrier_eV": 2.14, "interface_energy_J_per_m2": -5.98, "k_mesh": [6, 4, 1], "largest_force_eV_per_angstrom": 0.191, "relaxation_settled": true, "thickest_mixed_layer_angstrom": 0.0, "contact_atoms": 36, "contact_atoms_over_3.6_angstrom_from_the_semiconductors": 24, "structure_from_the_learned_potential": {"lattice_angstrom": [[0.0, 4.361, 0.0], [-10.071, 0.0, 0.0], [2.087, 0.735, 36.777]], "species": ["Ta", "Ta", "Ta", "Ta", "Ta", "Ta", "Ta", "Ta", "Ta", "Ta", "Ta", "Ta", "O", "O", "O", "O", "O", "O", "O", "O", "C", "C", "C", "C", "C", "C", "C", "C", "C", "C", "C", "C", "C", "C", "C", "C", "C", "C", "C", "C", "C", "C", "C", "C", "C", "C", "C", "C", "C", "C", "C", "C", "C", "C", "C", "C", "C", "C", "C", "C", "C", "C", "C", "C", "C", "C", "C", "C", "C", "C", "C", "C", "C", "C", "C", "C", "C", "C", "C", "C", "C", "C", "C", "C", "C", "C", "C", "C", "C", "C", "C", "C", "C", "C", "C", "C", "C", "C", "C", "C", "C", "C", "C", "C", "C", "C", "C", "C", "C", "C", "C", "C", "C", "C", "C", "C", "C", "C", "C", "C", "C", "C", "C", "C", "C", "C", "C", "C", "C", "C", "C", "C", "C", "C", "C", "C", "C", "C", "C", "C", "C", "C", "C", "C", "C", "C", "C", "C", "C", "C", "C", "C", "C", "C", "C", "C", "C", "C", "C", "C", "C", "C", "C", "C", "C", "C", "C", "C", "C", "C", "C", "C", "C", "C", "C", "C", "C", "C", "C", "C", "O", "O", "O", "O", "O", "O", "O", "O", "Ta", "Ta", "Ta", "Ta", "Ta", "Ta", "Ta", "Ta", "Ta", "Ta", "Ta", "Ta", "Ta", "Ta", "Ta", "Ta", "Ta", "Ta", "Ta", "Ta", "Ta", "Ta", "Ta", "Ta"], "cartesian_positions_angstrom": [[-7.548, 3.319, -15.835], [-2.514, 1.037, -15.835], [-9.229, 1.116, -15.793], [-4.196, 3.241, -15.791], [-5.868, 1.115, -15.79], [-0.83, 3.242, -15.79], [-4.13, 0.99, -13.45], [-0.895, 0.994, -13.454], [-2.515, 3.115, -13.448], [-7.55, 1.248, -13.441], [-5.936, 3.373, -13.444], [-9.159, 3.376, -13.443], [-2.515, 0.173, -11.986], [-7.55, 4.192, -11.972], [-3.768, 2.296, -11.934], [-8.81, 2.064, -11.928], [-1.256, 2.298, -11.936], [-6.3, 2.073, -11.923], [-5.03, -0.001, -11.906], [-10.077, 4.356, -11.909], [-2.516, 0.047, -10.553], [-7.546, 4.316, -10.542], [-3.772, 2.21, -10.535], [-8.804, 2.147, -10.53], [-6.298, 2.152, -10.526], [-1.262, 2.21, -10.538], [-5.035, 4.362, -10.518], [-10.067, -0.006, -10.52], [-2.517, 2.936, -10.032], [-3.776, 0.745, -10.024], [-1.254, 0.744, -10.024], [-10.066, 2.899, -10.01], [-5.036, 2.907, -10.018], [-6.296, 0.711, -10.008], [-8.804, 0.703, -10.014], [-7.554, 2.883, -10.011], [-2.513, 2.917, -8.486], [-3.772, 0.736, -8.479], [-8.8, 0.719, -8.474], [-1.259, 0.732, -8.479], [-7.554, 2.896, -8.471], [-5.035, 2.905, -8.479], [-6.294, 0.714, -8.468], [-10.064, 2.902, -8.469], [-3.771, 3.637, -7.967], [-2.515, 1.459, -7.962], [-10.065, 1.446, -7.965], [-1.257, 3.637, -7.959], [-5.031, 1.453, -7.961], [-8.808, 3.632, -7.956], [-6.294, 3.623, -7.952], [-7.548, 1.445, -7.954], [-2.518, 1.461, -6.423], [-10.065, 1.455, -6.424], [-3.772, 3.64, -6.427], [-5.032, 1.446, -6.421], [-1.256, 3.631, -6.418], [-7.547, 1.451, -6.418], [-8.812, 3.632, -6.419], [-6.294, 3.632, -6.412], [-1.256, 2.176, -5.91], [-2.514, 0.005, -5.915], [-5.031, 4.356, -5.905], [-3.776, 2.186, -5.912], [-10.07, 4.362, -5.91], [-6.288, 2.177, -5.906], [-7.554, -0.001, -5.907], [-8.806, 2.18, -5.908], [-2.519, 0.002, -4.37], [-5.032, 0.002, -4.365], [-7.553, 4.359, -4.367], [-10.07, 0.005, -4.367], [-8.81, 2.182, -4.365], [-1.256, 2.18, -4.369], [-6.293, 2.179, -4.366], [-3.777, 2.183, -4.368], [-3.776, 0.73, -3.85], [-5.036, 2.908, -3.851], [-1.26, 0.728, -3.851], [-2.514, 2.906, -3.853], [-8.809, 0.729, -3.849], [-0.0, 2.91, -3.852], [-6.293, 0.725, -3.851], [-7.549, 2.907, -3.849], [-3.777, 0.727, -2.313], [-5.036, 2.907, -2.313], [-1.259, 0.727, -2.313], [-2.518, 2.907, -2.313], [-8.812, 0.727, -2.313], [0.0, 2.907, -2.313], [-6.294, 0.727, -2.313], [-7.553, 2.907, -2.313], [-2.518, 1.454, -1.799], [-3.777, 3.634, -1.799], [0.0, 1.454, -1.799], [-1.259, 3.634, -1.799], [-7.553, 1.454, -1.799], [-8.812, 3.634, -1.799], [-5.036, 1.454, -1.799], [-6.294, 3.634, -1.799], [-2.518, 1.454, -0.257], [-3.777, 3.634, -0.257], [0.0, 1.454, -0.257], [-1.259, 3.634, -0.257], [-7.553, 1.454, -0.257], [-8.812, 3.634, -0.257], [-5.036, 1.454, -0.257], [-6.294, 3.634, -0.257], [-1.259, 2.18, 0.257], [-2.518, 4.361, 0.257], [-8.812, 2.18, 0.257], [0.0, 4.361, 0.257], [-6.294, 2.18, 0.257], [-7.553, 4.361, 0.257], [-3.777, 2.18, 0.257], [-5.036, 4.361, 0.257], [-1.259, 2.18, 1.799], [-2.518, 4.361, 1.799], [-8.812, 2.18, 1.799], [0.0, 4.361, 1.799], [-6.294, 2.18, 1.799], [-7.553, 4.361, 1.799], [-3.777, 2.18, 1.799], [-5.036, 4.361, 1.799], [0.0, 2.907, 2.313], [-1.259, 0.727, 2.313], [-7.553, 2.907, 2.313], [-8.812, 0.727, 2.313], [-5.036, 2.907, 2.313], [-6.294, 0.727, 2.313], [-2.518, 2.907, 2.313], [-3.777, 0.727, 2.313], [0.001, 2.912, 3.85], [-1.261, 0.731, 3.852], [-7.551, 2.913, 3.849], [-8.812, 0.73, 3.847], [-5.034, 2.908, 3.853], [-6.296, 0.729, 3.852], [-2.519, 2.91, 3.85], [-3.776, 0.727, 3.854], [-5.036, 1.452, 4.362], [-7.556, 1.46, 4.357], [-10.07, 1.458, 4.354], [-6.293, 3.637, 4.362], [-1.26, 3.636, 4.357], [-8.811, 3.639, 4.358], [-2.519, 1.456, 4.363], [-3.777, 3.631, 4.365], [-8.815, 3.643, 5.897], [-7.553, 1.461, 5.896], [-10.066, 1.461, 5.891], [-1.26, 3.64, 5.899], [-5.033, 1.451, 5.906], [-2.514, 1.45, 5.906], [-6.297, 3.638, 5.903], [-3.778, 3.631, 5.908], [-8.81, 2.192, 6.403], [-10.068, 0.013, 6.408], [-1.25, 2.185, 6.406], [-7.56, 0.011, 6.408], [-6.297, 2.185, 6.409], [-2.519, 4.355, 6.419], [-5.037, 4.355, 6.421], [-3.773, 2.168, 6.419], [-8.81, 2.208, 7.942], [-10.058, 0.02, 7.949], [-1.251, 2.182, 7.946], [-7.549, 0.016, 7.95], [-6.29, 2.183, 7.949], [-2.514, 4.344, 7.961], [-5.029, 4.342, 7.964], [-3.769, 2.159, 7.966], [-1.253, 0.725, 8.45], [-6.288, 0.728, 8.454], [-7.554, 2.932, 8.462], [-10.062, 2.937, 8.462], [-5.027, 2.877, 8.471], [-2.512, 2.879, 8.472], [-8.804, 0.774, 8.474], [-3.771, 0.687, 8.482], [-1.257, 0.731, 9.839], [-6.281, 0.742, 9.841], [-10.056, 3.024, 9.857], [-7.553, 3.028, 9.86], [-5.022, 2.798, 9.87], [-2.52, 2.796, 9.871], [-8.806, 0.903, 9.902], [-3.772, 0.564, 9.916], [-0.366, 1.728, 11.378], [-7.201, 1.724, 11.379], [-8.817, 3.853, 11.375], [-5.401, 4.097, 11.386], [-2.164, 4.101, 11.386], [-3.78, 1.972, 11.387], [-0.428, 3.974, 13.726], [-5.466, 1.846, 13.727], [-7.137, 3.972, 13.728], [-2.098, 1.848, 13.728], [-3.783, 4.051, 13.766], [-8.819, 1.769, 13.767], [-7.136, 1.815, 16.145], [-8.816, 3.992, 16.151], [-0.427, 1.814, 16.149], [-2.099, 4.001, 16.144], [-3.781, 1.825, 16.149], [-5.464, 4.002, 16.148], [-8.814, 1.815, 18.567], [-0.425, 3.992, 18.564], [-2.107, 1.815, 18.57], [-3.777, 4.003, 18.566], [-5.46, 1.825, 18.565], [-7.143, 4.002, 18.571]]}, "structure_relaxed_in_r2scan": {"lattice_angstrom": [[0.0, 4.361, 0.0], [-10.071, 0.0, 0.0], [2.104, 0.749, 36.793]], "species": ["Ta", "Ta", "Ta", "Ta", "Ta", "Ta", "Ta", "Ta", "Ta", "Ta", "Ta", "Ta", "O", "O", "O", "O", "O", "O", "O", "O", "C", "C", "C", "C", "C", "C", "C", "C", "C", "C", "C", "C", "C", "C", "C", "C", "C", "C", "C", "C", "C", "C", "C", "C", "C", "C", "C", "C", "C", "C", "C", "C", "C", "C", "C", "C", "C", "C", "C", "C", "C", "C", "C", "C", "C", "C", "C", "C", "C", "C", "C", "C", "C", "C", "C", "C", "C", "C", "C", "C", "C", "C", "C", "C", "C", "C", "C", "C", "C", "C", "C", "C", "C", "C", "C", "C", "C", "C", "C", "C", "C", "C", "C", "C", "C", "C", "C", "C", "C", "C", "C", "C", "C", "C", "C", "C", "C", "C", "C", "C", "C", "C", "C", "C", "C", "C", "C", "C", "C", "C", "C", "C", "C", "C", "C", "C", "C", "C", "C", "C", "C", "C", "C", "C", "C", "C", "C", "C", "C", "C", "C", "C", "C", "C", "C", "C", "C", "C", "C", "C", "C", "C", "C", "C", "C", "C", "C", "C", "C", "C", "C", "C", "C", "C", "C", "C", "C", "C", "C", "C", "O", "O", "O", "O", "O", "O", "O", "O", "Ta", "Ta", "Ta", "Ta", "Ta", "Ta", "Ta", "Ta", "Ta", "Ta", "Ta", "Ta", "Ta", "Ta", "Ta", "Ta", "Ta", "Ta", "Ta", "Ta", "Ta", "Ta", "Ta", "Ta"], "cartesian_positions_angstrom": [[-7.55, 3.345, -15.844], [-2.515, 0.991, -15.856], [-9.243, 1.113, -15.786], [-4.208, 3.221, -15.794], [-5.874, 1.118, -15.798], [-0.837, 3.218, -15.806], [-4.132, 0.98, -13.457], [-0.913, 0.977, -13.453], [-2.518, 3.107, -13.462], [-7.554, 1.238, -13.446], [-5.937, 3.362, -13.447], [-9.179, 3.359, -13.451], [-2.518, 0.172, -11.987], [-7.554, 4.19, -11.962], [-3.776, 2.293, -11.934], [-8.809, 2.067, -11.918], [-1.26, 2.296, -11.934], [-6.301, 2.066, -11.917], [-5.035, -0.0, -11.904], [-10.072, 4.361, -11.905], [-2.518, 0.041, -10.56], [-7.552, 4.317, -10.546], [-3.776, 2.209, -10.544], [-8.807, 2.15, -10.532], [-6.298, 2.153, -10.531], [-1.261, 2.21, -10.544], [-5.036, 4.362, -10.523], [-10.072, -0.001, -10.524], [-2.518, 2.932, -10.038], [-3.776, 0.744, -10.032], [-1.26, 0.744, -10.033], [-10.067, 2.904, -10.018], [-5.039, 2.907, -10.018], [-6.299, 0.711, -10.017], [-8.808, 0.706, -10.018], [-7.554, 2.884, -10.014], [-2.516, 2.925, -8.49], [-3.774, 0.732, -8.485], [-8.807, 0.719, -8.477], [-1.262, 0.736, -8.486], [-7.555, 2.896, -8.474], [-5.041, 2.905, -8.479], [-6.299, 0.718, -8.477], [-10.064, 2.905, -8.478], [-3.778, 3.636, -7.97], [-2.519, 1.465, -7.974], [-10.071, 1.451, -7.968], [-1.255, 3.64, -7.972], [-5.035, 1.451, -7.968], [-8.809, 3.631, -7.959], [-6.298, 3.629, -7.961], [-7.553, 1.445, -7.957], [-2.516, 1.458, -6.43], [-10.075, 1.453, -6.425], [-3.777, 3.637, -6.427], [-5.033, 1.451, -6.425], [-1.26, 3.641, -6.429], [-7.552, 1.452, -6.418], [-8.81, 3.63, -6.42], [-6.292, 3.629, -6.421], [-1.26, 2.187, -5.912], [-2.519, 0.004, -5.912], [-5.035, 4.36, -5.907], [-3.775, 2.182, -5.913], [-10.07, 4.36, -5.911], [-6.291, 2.176, -5.907], [-7.551, -0.002, -5.909], [-8.815, 2.176, -5.908], [-2.515, 0.003, -4.369], [-5.034, -0.0, -4.366], [-7.556, 4.36, -4.369], [-10.071, -0.001, -4.37], [-8.811, 2.18, -4.367], [-1.26, 2.184, -4.369], [-6.294, 2.177, -4.366], [-3.777, 2.181, -4.37], [-3.775, 0.727, -3.855], [-5.036, 2.906, -3.854], [-1.256, 0.73, -3.855], [-2.519, 2.909, -3.856], [-8.814, 0.727, -3.854], [0.0, 2.907, -3.855], [-6.295, 0.724, -3.854], [-7.552, 2.907, -3.853], [-3.777, 0.727, -2.313], [-5.036, 2.907, -2.313], [-1.259, 0.727, -2.313], [-2.518, 2.907, -2.313], [-8.812, 0.727, -2.313], [0.0, 2.907, -2.313], [-6.294, 0.727, -2.313], [-7.553, 2.907, -2.313], [-2.518, 1.454, -1.799], [-3.777, 3.634, -1.799], [0.0, 1.454, -1.799], [-1.259, 3.634, -1.799], [-7.553, 1.454, -1.799], [-8.812, 3.634, -1.799], [-5.036, 1.454, -1.799], [-6.294, 3.634, -1.799], [-2.518, 1.454, -0.257], [-3.777, 3.634, -0.257], [0.0, 1.454, -0.257], [-1.259, 3.634, -0.257], [-7.553, 1.454, -0.257], [-8.812, 3.634, -0.257], [-5.036, 1.454, -0.257], [-6.294, 3.634, -0.257], [-1.259, 2.18, 0.257], [-2.518, 4.361, 0.257], [-8.812, 2.18, 0.257], [0.0, 4.361, 0.257], [-6.294, 2.18, 0.257], [-7.553, 4.361, 0.257], [-3.777, 2.18, 0.257], [-5.036, 4.361, 0.257], [-1.259, 2.18, 1.799], [-2.518, 4.361, 1.799], [-8.812, 2.18, 1.799], [0.0, 4.361, 1.799], [-6.294, 2.18, 1.799], [-7.553, 4.361, 1.799], [-3.777, 2.18, 1.799], [-5.036, 4.361, 1.799], [0.0, 2.907, 2.313], [-1.259, 0.727, 2.313], [-7.553, 2.907, 2.313], [-8.812, 0.727, 2.313], [-5.036, 2.907, 2.313], [-6.294, 0.727, 2.313], [-2.518, 2.907, 2.313], [-3.777, 0.727, 2.313], [-0.001, 2.908, 3.853], [-1.261, 0.727, 3.855], [-7.554, 2.908, 3.853], [-8.811, 0.729, 3.852], [-5.037, 2.91, 3.856], [-6.292, 0.725, 3.855], [-2.516, 2.906, 3.856], [-3.778, 0.724, 3.857], [-5.036, 1.454, 4.368], [-7.551, 1.455, 4.366], [-10.072, 1.455, 4.365], [-6.297, 3.634, 4.372], [-1.259, 3.636, 4.37], [-8.813, 3.637, 4.364], [-2.52, 1.452, 4.37], [-3.775, 3.63, 4.372], [-8.812, 3.639, 5.903], [-7.553, 1.458, 5.905], [-10.069, 1.458, 5.904], [-1.256, 3.635, 5.913], [-5.036, 1.446, 5.912], [-2.521, 1.45, 5.914], [-6.294, 3.636, 5.914], [-3.776, 3.629, 5.916], [-8.812, 2.188, 6.418], [-10.065, 0.009, 6.422], [-1.257, 2.18, 6.422], [-7.558, 0.008, 6.422], [-6.296, 2.181, 6.422], [-2.517, 4.354, 6.43], [-5.034, 4.353, 6.435], [-3.78, 2.169, 6.43], [-8.812, 2.202, 7.957], [-10.066, 0.016, 7.962], [-1.256, 2.182, 7.962], [-7.558, 0.016, 7.962], [-6.297, 2.182, 7.963], [-2.517, 4.344, 7.976], [-5.033, 4.344, 7.982], [-3.775, 2.156, 7.979], [-1.258, 0.727, 8.468], [-6.296, 0.726, 8.468], [-7.558, 2.934, 8.477], [-10.066, 2.934, 8.477], [-5.032, 2.877, 8.488], [-2.519, 2.879, 8.488], [-8.812, 0.77, 8.49], [-3.774, 0.688, 8.504], [-1.259, 0.726, 9.848], [-6.294, 0.726, 9.849], [-10.064, 3.021, 9.862], [-7.557, 3.019, 9.863], [-5.033, 2.792, 9.878], [-2.519, 2.794, 9.879], [-8.811, 0.896, 9.907], [-3.776, 0.554, 9.931], [-0.358, 1.725, 11.392], [-7.189, 1.726, 11.396], [-8.813, 3.849, 11.392], [-5.383, 4.109, 11.398], [-2.164, 4.108, 11.401], [-3.777, 1.98, 11.407], [-0.423, 3.969, 13.742], [-5.459, 1.868, 13.75], [-7.124, 3.973, 13.731], [-2.088, 1.865, 13.738], [-3.782, 4.095, 13.801], [-8.817, 1.741, 13.789], [-7.131, 1.82, 16.13], [-8.803, 3.984, 16.143], [-0.425, 1.811, 16.148], [-2.092, 4.016, 16.132], [-3.768, 1.853, 16.149], [-5.464, 4.024, 16.152], [-8.8, 1.81, 18.585], [-0.425, 3.982, 18.588], [-2.1, 1.819, 18.606], [-3.768, 4.024, 18.59], [-5.461, 1.851, 18.595], [-7.133, 4.014, 18.608]]}}, {"contact_face": "(110)", "contact_strains_percent": [6.3, 0.3], "area_angstrom2": 49.4, "formula": "C180O18Ta36", "electron_barrier_eV": 2.95, "hole_barrier_eV": 2.35, "interface_energy_J_per_m2": -5.9, "k_mesh": [4, 4, 1], "largest_force_eV_per_angstrom": 0.221, "relaxation_settled": true, "thickest_mixed_layer_angstrom": 0.0, "contact_atoms": 36, "contact_atoms_over_3.6_angstrom_from_the_semiconductors": 24, "structure_from_the_learned_potential": {"lattice_angstrom": [[-1.259, 6.541, 0.0], [-7.553, 0.0, 0.0], [-0.517, 1.268, 36.224]], "species": ["Ta", "Ta", "Ta", "Ta", "Ta", "Ta", "Ta", "Ta", "Ta", "Ta", "Ta", "Ta", "O", "O", "O", "O", "O", "O", "O", "O", "O", "C", "C", "C", "C", "C", "C", "C", "C", "C", "C", "C", "C", "C", "C", "C", "C", "C", "C", "C", "C", "C", "C", "C", "C", "C", "C", "C", "C", "C", "C", "C", "C", "C", "C", "C", "C", "C", "C", "C", "C", "C", "C", "C", "C", "C", "C", "C", "C", "C", "C", "C", "C", "C", "C", "C", "C", "C", "C", "C", "C", "C", "C", "C", "C", "C", "C", "C", "C", "C", "C", "C", "C", "C", "C", "C", "C", "C", "C", "C", "C", "C", "C", "C", "C", "C", "C", "C", "C", "C", "C", "C", "C", "C", "C", "C", "C", "C", "C", "C", "C", "C", "C", "C", "C", "C", "C", "C", "C", "C", "C", "C", "C", "C", "C", "C", "C", "C", "C", "C", "C", "C", "C", "C", "C", "C", "C", "C", "C", "C", "C", "C", "C", "C", "C", "C", "C", "C", "C", "C", "C", "C", "C", "C", "C", "C", "C", "C", "C", "C", "C", "C", "C", "C", "C", "C", "C", "C", "C", "C", "C", "C", "C", "C", "C", "C", "C", "C", "C", "C", "C", "C", "C", "C", "C", "C", "C", "C", "C", "C", "C", "O", "O", "O", "O", "O", "O", "O", "O", "O", "Ta", "Ta", "Ta", "Ta", "Ta", "Ta", "Ta", "Ta", "Ta", "Ta", "Ta", "Ta", "Ta", "Ta", "Ta", "Ta", "Ta", "Ta", "Ta", "Ta", "Ta", "Ta", "Ta", "Ta"], "cartesian_positions_angstrom": [[-1.261, 2.186, -15.77], [-6.732, 4.395, -15.758], [-4.604, 6.521, -15.759], [-1.888, 5.46, -15.652], [-3.983, 3.24, -15.617], [-6.087, 1.137, -15.609], [-7.319, 5.92, -13.411], [-4.005, 4.99, -13.42], [-1.016, 0.748, -13.417], [-1.498, 3.624, -13.417], [-3.836, 1.273, -13.401], [-6.23, 3.104, -13.396], [-7.546, 4.321, -12.014], [-2.525, 0.045, -12.023], [-8.732, 6.507, -11.946], [-2.582, 4.416, -11.95], [-1.262, 2.191, -11.947], [-4.937, 0.065, -11.932], [-5.121, 4.304, -11.94], [-3.758, 2.289, -11.835], [-6.301, 2.084, -11.833], [-7.554, 4.357, -10.555], [-2.52, 0.02, -10.56], [-2.53, 4.381, -10.541], [-8.785, 6.54, -10.538], [-1.257, 2.189, -10.542], [-5.013, 0.024, -10.526], [-5.056, 4.344, -10.534], [-3.773, 2.205, -10.486], [-6.293, 2.169, -10.484], [-3.789, 5.098, -10.043], [-1.251, 0.732, -10.049], [-6.298, 5.093, -10.039], [-1.253, 5.09, -10.032], [-7.553, 2.909, -10.015], [-3.768, 0.747, -10.008], [-2.513, 2.924, -10.008], [-6.285, 0.726, -9.988], [-5.04, 2.907, -9.979], [-1.255, 0.724, -8.492], [-3.782, 5.096, -8.484], [-1.256, 5.091, -8.479], [-6.295, 5.093, -8.487], [-7.556, 2.92, -8.475], [-3.771, 0.732, -8.469], [-2.514, 2.919, -8.473], [-6.294, 0.722, -8.463], [-5.04, 2.91, -8.458], [-2.517, 5.817, -7.97], [-2.508, 1.459, -7.966], [-7.556, 1.46, -7.968], [-7.549, 5.813, -7.958], [-5.036, 5.82, -7.964], [-3.78, 3.642, -7.954], [-1.258, 3.642, -7.954], [-6.296, 3.644, -7.956], [-5.037, 1.452, -7.949], [-2.516, 5.822, -6.422], [-7.554, 5.816, -6.418], [-7.554, 1.461, -6.426], [-1.254, 3.642, -6.417], [-5.034, 5.818, -6.423], [-2.52, 1.454, -6.426], [-3.774, 3.635, -6.416], [-5.037, 1.455, -6.415], [-6.297, 3.636, -6.421], [-3.776, 6.546, -5.908], [0.003, 0.009, -5.908], [-1.262, 2.182, -5.915], [-6.292, 6.543, -5.908], [-2.517, 4.367, -5.914], [-3.777, 2.179, -5.906], [-7.548, 4.366, -5.902], [-6.296, 2.186, -5.909], [-5.036, 4.365, -5.912], [-3.774, 6.542, -4.365], [-6.289, 6.543, -4.367], [-1.257, 2.182, -4.371], [-2.513, 4.362, -4.374], [-7.547, 0.002, -4.363], [-7.55, 4.365, -4.362], [-3.775, 2.184, -4.365], [-6.288, 2.185, -4.368], [-5.034, 4.361, -4.369], [-5.031, 2.91, -3.848], [-6.289, 5.091, -3.851], [-6.286, 0.732, -3.851], [-2.514, 2.91, -3.854], [-3.772, 5.086, -3.854], [-3.773, 0.731, -3.85], [-7.551, 2.908, -3.853], [-1.259, 5.088, -3.849], [-1.256, 0.73, -3.851], [-5.036, 2.907, -2.313], [-6.294, 5.088, -2.313], [-6.294, 0.727, -2.313], [-2.518, 2.907, -2.313], [-3.777, 5.088, -2.313], [-3.777, 0.727, -2.313], [-7.553, 2.907, -2.313], [-1.259, 5.088, -2.313], [-1.259, 0.727, -2.313], [-3.777, 3.634, -1.799], [-5.036, 5.814, -1.799], [-5.036, 1.454, -1.799], [-1.259, 3.634, -1.799], [-2.518, 5.814, -1.799], [-2.518, 1.454, -1.799], [-6.294, 3.634, -1.799], [-7.553, 5.814, -1.799], [-7.553, 1.454, -1.799], [-3.777, 3.634, -0.257], [-5.036, 5.814, -0.257], [-5.036, 1.454, -0.257], [-1.259, 3.634, -0.257], [-2.518, 5.814, -0.257], [-2.518, 1.454, -0.257], [-6.294, 3.634, -0.257], [-7.553, 5.814, -0.257], [-7.553, 1.454, -0.257], [-2.518, 4.361, 0.257], [-3.777, 6.541, 0.257], [-3.777, 2.18, 0.257], [-7.553, 4.361, 0.257], [-1.259, 6.541, 0.257], [-1.259, 2.18, 0.257], [-5.036, 4.361, 0.257], [-6.294, 6.541, 0.257], [-6.294, 2.18, 0.257], [-2.518, 4.361, 1.799], [-3.777, 6.541, 1.799], [-3.777, 2.18, 1.799], [-7.553, 4.361, 1.799], [-1.259, 6.541, 1.799], [-1.259, 2.18, 1.799], [-5.036, 4.361, 1.799], [-6.294, 6.541, 1.799], [-6.294, 2.18, 1.799], [-1.259, 5.088, 2.313], [-1.259, 0.727, 2.313], [-2.518, 2.907, 2.313], [-6.294, 5.088, 2.313], [-6.294, 0.727, 2.313], [-7.553, 2.907, 2.313], [-3.777, 5.088, 2.313], [-3.777, 0.727, 2.313], [-5.036, 2.907, 2.313], [-1.257, 5.085, 3.845], [-1.257, 0.722, 3.849], [-2.513, 2.902, 3.854], [-6.298, 5.083, 3.851], [-6.299, 0.728, 3.851], [-7.555, 2.904, 3.855], [-3.777, 5.078, 3.85], [-3.778, 0.72, 3.851], [-5.04, 2.901, 3.857], [-2.518, 1.446, 4.36], [-1.257, 3.638, 4.364], [-5.037, 1.445, 4.369], [-7.556, 1.451, 4.371], [-7.555, 5.813, 4.36], [-3.775, 3.626, 4.365], [-5.037, 5.805, 4.361], [-6.298, 3.632, 4.369], [-2.515, 5.807, 4.359], [-2.521, 1.449, 5.897], [-7.556, 5.814, 5.899], [-1.258, 3.634, 5.905], [-5.043, 1.453, 5.913], [-7.555, 1.453, 5.913], [-2.513, 5.809, 5.898], [-3.778, 3.628, 5.91], [-5.036, 5.806, 5.9], [-6.297, 3.631, 5.918], [-3.774, 6.531, 6.404], [-1.266, 2.185, 6.408], [-3.781, 2.176, 6.42], [-8.808, 6.535, 6.422], [-6.299, 6.529, 6.412], [-2.513, 4.358, 6.431], [-7.556, 4.367, 6.429], [-6.3, 2.18, 6.438], [-5.032, 4.355, 6.432], [-2.515, -0.001, 7.925], [-1.267, 2.182, 7.935], [-6.297, 6.529, 7.946], [-3.788, 2.172, 7.958], [-7.551, 0.0, 7.961], [-2.514, 4.363, 7.987], [-7.551, 4.365, 7.984], [-5.025, 4.361, 7.986], [-6.3, 2.187, 7.992], [-1.26, 0.739, 8.43], [-3.779, 0.709, 8.432], [-2.536, 2.889, 8.472], [-3.759, 5.104, 8.481], [-6.277, 5.078, 8.489], [-7.578, 2.913, 8.484], [-6.293, 0.727, 8.481], [-1.254, 5.096, 8.498], [-5.034, 2.903, 8.506], [-1.246, 0.829, 9.78], [-3.798, 0.622, 9.783], [-2.612, 2.856, 9.877], [-3.692, 5.155, 9.884], [-6.226, 5.038, 9.895], [-7.629, 2.957, 9.891], [-6.291, 0.723, 9.888], [-1.263, 5.129, 9.956], [-5.027, 2.869, 9.967], [-3.71, 1.644, 11.346], [-2.584, 6.348, 11.344], [-1.491, 3.536, 11.362], [-6.536, 2.166, 11.362], [-7.319, 5.831, 11.363], [-4.808, 4.462, 11.367], [-1.468, 1.777, 13.559], [-4.824, 6.214, 13.563], [-6.923, 3.995, 13.602], [-4.214, 2.932, 13.708], [-2.081, 5.062, 13.711], [-6.294, 0.729, 13.718], [-6.605, 2.359, 15.944], [-1.768, 3.451, 15.92], [-4.519, 4.542, 15.931], [-7.235, 5.634, 15.932], [-1.161, 0.181, 15.923], [-3.868, 1.269, 15.92], [-6.907, 3.998, 18.255], [-2.094, 5.086, 18.245], [-4.808, 6.177, 18.245], [-6.301, 0.728, 18.259], [-1.464, 1.819, 18.233], [-4.201, 2.909, 18.254]]}, "structure_relaxed_in_r2scan": {"lattice_angstrom": [[-1.259, 6.541, 0.0], [-7.553, 0.0, 0.0], [-0.469, 1.205, 36.123]], "species": ["Ta", "Ta", "Ta", "Ta", "Ta", "Ta", "Ta", "Ta", "Ta", "Ta", "Ta", "Ta", "O", "O", "O", "O", "O", "O", "O", "O", "O", "C", "C", "C", "C", "C", "C", "C", "C", "C", "C", "C", "C", "C", "C", "C", "C", "C", "C", "C", "C", "C", "C", "C", "C", "C", "C", "C", "C", "C", "C", "C", "C", "C", "C", "C", "C", "C", "C", "C", "C", "C", "C", "C", "C", "C", "C", "C", "C", "C", "C", "C", "C", "C", "C", "C", "C", "C", "C", "C", "C", "C", "C", "C", "C", "C", "C", "C", "C", "C", "C", "C", "C", "C", "C", "C", "C", "C", "C", "C", "C", "C", "C", "C", "C", "C", "C", "C", "C", "C", "C", "C", "C", "C", "C", "C", "C", "C", "C", "C", "C", "C", "C", "C", "C", "C", "C", "C", "C", "C", "C", "C", "C", "C", "C", "C", "C", "C", "C", "C", "C", "C", "C", "C", "C", "C", "C", "C", "C", "C", "C", "C", "C", "C", "C", "C", "C", "C", "C", "C", "C", "C", "C", "C", "C", "C", "C", "C", "C", "C", "C", "C", "C", "C", "C", "C", "C", "C", "C", "C", "C", "C", "C", "C", "C", "C", "C", "C", "C", "C", "C", "C", "C", "C", "C", "C", "C", "C", "C", "C", "C", "O", "O", "O", "O", "O", "O", "O", "O", "O", "Ta", "Ta", "Ta", "Ta", "Ta", "Ta", "Ta", "Ta", "Ta", "Ta", "Ta", "Ta", "Ta", "Ta", "Ta", "Ta", "Ta", "Ta", "Ta", "Ta", "Ta", "Ta", "Ta", "Ta"], "cartesian_positions_angstrom": [[-1.244, 2.186, -15.841], [-6.702, 4.426, -15.782], [-4.591, 6.498, -15.784], [-1.889, 5.46, -15.685], [-3.984, 3.245, -15.657], [-6.069, 1.131, -15.631], [-7.314, 5.936, -13.42], [-4.014, 4.968, -13.437], [-1.036, 0.725, -13.441], [-1.474, 3.639, -13.432], [-3.858, 1.218, -13.403], [-6.205, 3.136, -13.398], [-7.549, 4.317, -12.018], [-2.523, 0.044, -12.035], [-8.738, 6.493, -11.943], [-2.587, 4.41, -11.946], [-1.263, 2.181, -11.954], [-4.932, 0.051, -11.916], [-5.124, 4.294, -11.926], [-3.764, 2.303, -11.849], [-6.303, 2.07, -11.834], [-7.555, 4.352, -10.563], [-2.517, 0.006, -10.568], [-2.532, 4.366, -10.555], [-8.79, 6.538, -10.552], [-1.259, 2.183, -10.557], [-5.015, 0.015, -10.53], [-5.05, 4.34, -10.537], [-3.774, 2.195, -10.504], [-6.292, 2.165, -10.489], [-3.783, 5.087, -10.048], [-1.252, 0.725, -10.058], [-6.296, 5.086, -10.037], [-1.261, 5.086, -10.046], [-7.557, 2.905, -10.022], [-3.766, 0.734, -10.014], [-2.514, 2.913, -10.016], [-6.286, 0.717, -9.994], [-5.035, 2.904, -9.982], [-1.258, 0.727, -8.497], [-3.78, 5.088, -8.491], [-1.26, 5.084, -8.489], [-6.297, 5.088, -8.482], [-7.561, 2.913, -8.477], [-3.773, 0.724, -8.475], [-2.517, 2.912, -8.481], [-6.292, 0.719, -8.468], [-5.04, 2.91, -8.461], [-2.521, 5.816, -7.98], [-2.515, 1.454, -7.972], [-7.553, 1.452, -7.969], [-7.555, 5.81, -7.963], [-5.031, 5.813, -7.968], [-3.778, 3.635, -7.964], [-1.265, 3.635, -7.961], [-6.3, 3.636, -7.957], [-5.036, 1.452, -7.956], [-2.52, 5.816, -6.432], [-7.554, 5.81, -6.423], [-7.553, 1.451, -6.424], [-1.26, 3.634, -6.42], [-5.035, 5.812, -6.426], [-2.517, 1.451, -6.429], [-3.777, 3.639, -6.425], [-5.033, 1.453, -6.419], [-6.296, 3.638, -6.418], [-3.777, 6.54, -5.915], [-0.002, -0.006, -5.913], [-1.26, 2.177, -5.908], [-6.293, 6.538, -5.912], [-2.52, 4.364, -5.914], [-3.774, 2.184, -5.91], [-7.555, 4.36, -5.906], [-6.294, 2.182, -5.906], [-5.035, 4.363, -5.909], [-3.771, 6.54, -4.37], [-6.291, 6.541, -4.371], [-1.256, 2.182, -4.366], [-2.515, 4.36, -4.372], [-7.546, -0.001, -4.37], [-7.552, 4.359, -4.367], [-3.774, 2.183, -4.369], [-6.29, 2.179, -4.364], [-5.035, 4.358, -4.369], [-5.032, 2.906, -3.853], [-6.292, 5.088, -3.854], [-6.289, 0.726, -3.853], [-2.516, 2.908, -3.854], [-3.775, 5.085, -3.856], [-3.772, 0.727, -3.857], [-7.549, 2.905, -3.854], [-1.257, 5.087, -3.854], [-1.252, 0.725, -3.856], [-5.036, 2.907, -2.313], [-6.294, 5.088, -2.313], [-6.294, 0.727, -2.313], [-2.518, 2.907, -2.313], [-3.777, 5.088, -2.313], [-3.777, 0.727, -2.313], [-7.553, 2.907, -2.313], [-1.259, 5.088, -2.313], [-1.259, 0.727, -2.313], [-3.777, 3.634, -1.799], [-5.036, 5.814, -1.799], [-5.036, 1.454, -1.799], [-1.259, 3.634, -1.799], [-2.518, 5.814, -1.799], [-2.518, 1.454, -1.799], [-6.294, 3.634, -1.799], [-7.553, 5.814, -1.799], [-7.553, 1.454, -1.799], [-3.777, 3.634, -0.257], [-5.036, 5.814, -0.257], [-5.036, 1.454, -0.257], [-1.259, 3.634, -0.257], [-2.518, 5.814, -0.257], [-2.518, 1.454, -0.257], [-6.294, 3.634, -0.257], [-7.553, 5.814, -0.257], [-7.553, 1.454, -0.257], [-2.518, 4.361, 0.257], [-3.777, 6.541, 0.257], [-3.777, 2.18, 0.257], [-7.553, 4.361, 0.257], [-1.259, 6.541, 0.257], [-1.259, 2.18, 0.257], [-5.036, 4.361, 0.257], [-6.294, 6.541, 0.257], [-6.294, 2.18, 0.257], [-2.518, 4.361, 1.799], [-3.777, 6.541, 1.799], [-3.777, 2.18, 1.799], [-7.553, 4.361, 1.799], [-1.259, 6.541, 1.799], [-1.259, 2.18, 1.799], [-5.036, 4.361, 1.799], [-6.294, 6.541, 1.799], [-6.294, 2.18, 1.799], [-1.259, 5.088, 2.313], [-1.259, 0.727, 2.313], [-2.518, 2.907, 2.313], [-6.294, 5.088, 2.313], [-6.294, 0.727, 2.313], [-7.553, 2.907, 2.313], [-3.777, 5.088, 2.313], [-3.777, 0.727, 2.313], [-5.036, 2.907, 2.313], [-1.258, 5.091, 3.849], [-1.257, 0.726, 3.854], [-2.518, 2.91, 3.855], [-6.293, 5.083, 3.854], [-6.293, 0.724, 3.856], [-7.549, 2.906, 3.858], [-3.773, 5.087, 3.854], [-3.775, 0.724, 3.856], [-5.034, 2.907, 3.855], [-2.517, 1.455, 4.365], [-1.256, 3.639, 4.364], [-5.036, 1.454, 4.37], [-7.551, 1.451, 4.371], [-7.552, 5.809, 4.366], [-3.777, 3.636, 4.373], [-5.036, 5.807, 4.366], [-6.29, 3.632, 4.376], [-2.514, 5.814, 4.366], [-2.516, 1.456, 5.9], [-7.55, 5.812, 5.905], [-1.254, 3.636, 5.906], [-5.04, 1.451, 5.913], [-7.55, 1.454, 5.913], [-2.517, 5.815, 5.903], [-3.775, 3.634, 5.916], [-5.035, 5.809, 5.906], [-6.292, 3.636, 5.925], [-3.776, 6.54, 6.405], [-1.259, 2.186, 6.412], [-3.781, 2.179, 6.42], [-8.806, 6.536, 6.418], [-6.297, 6.534, 6.424], [-2.509, 4.362, 6.427], [-7.552, 4.364, 6.438], [-6.296, 2.182, 6.439], [-5.029, 4.358, 6.441], [-2.515, 0.004, 7.924], [-1.261, 2.186, 7.938], [-6.291, 6.533, 7.959], [-3.786, 2.174, 7.96], [-7.546, -0.002, 7.963], [-2.508, 4.364, 7.982], [-7.55, 4.362, 7.995], [-5.022, 4.36, 7.999], [-6.296, 2.186, 8.0], [-1.256, 0.737, 8.433], [-3.774, 0.712, 8.448], [-2.534, 2.891, 8.471], [-3.754, 5.111, 8.482], [-6.276, 5.08, 8.5], [-7.572, 2.91, 8.498], [-6.29, 0.726, 8.496], [-1.253, 5.097, 8.512], [-5.033, 2.9, 8.517], [-1.25, 0.834, 9.778], [-3.779, 0.608, 9.792], [-2.616, 2.853, 9.859], [-3.684, 5.152, 9.871], [-6.223, 5.031, 9.89], [-7.621, 2.959, 9.888], [-6.286, 0.725, 9.896], [-1.26, 5.13, 9.965], [-5.026, 2.863, 9.981], [-3.692, 1.689, 11.348], [-2.604, 6.312, 11.344], [-1.494, 3.512, 11.365], [-6.514, 2.181, 11.385], [-7.334, 5.809, 11.375], [-4.794, 4.48, 11.382], [-1.484, 1.777, 13.576], [-4.828, 6.204, 13.602], [-6.922, 3.988, 13.629], [-4.22, 2.951, 13.729], [-2.109, 5.022, 13.727], [-6.308, 0.721, 13.785], [-6.612, 2.372, 15.914], [-1.756, 3.411, 15.854], [-4.518, 4.546, 15.886], [-7.234, 5.574, 15.892], [-1.172, 0.159, 15.889], [-3.875, 1.243, 15.872], [-6.854, 3.955, 18.178], [-2.051, 5.081, 18.175], [-4.767, 6.109, 18.181], [-6.27, 0.703, 18.212], [-1.414, 1.742, 18.152], [-4.151, 2.871, 18.196]]}}, {"contact_face": "(100)", "contact_strains_percent": [-3.0, -6.7], "area_angstrom2": 49.4, "formula": "C198O18Ta40", "electron_barrier_eV": 3.52, "hole_barrier_eV": 1.78, "interface_energy_J_per_m2": -5.75, "k_mesh": [6, 2, 1], "largest_force_eV_per_angstrom": 0.265, "relaxation_settled": true, "thickest_mixed_layer_angstrom": 0.0, "contact_atoms": 40, "contact_atoms_over_3.6_angstrom_from_the_semiconductors": 30, "structure_from_the_learned_potential": {"lattice_angstrom": [[0.0, 4.361, 0.0], [-11.33, -2.18, 0.0], [2.291, 1.447, 39.429]], "species": ["Ta", "Ta", "Ta", "Ta", "Ta", "Ta", "Ta", "Ta", "Ta", "Ta", "O", "O", "O", "O", "O", "O", "O", "O", "O", "C", "C", "C", "C", "C", "C", "C", "C", "C", "C", "C", "C", "C", "C", "C", "C", "C", "C", "C", "C", "C", "C", "C", "C", "C", "C", "C", "C", "C", "C", "C", "C", "C", "C", "C", "C", "C", "C", "C", "C", "C", "C", "C", "C", "C", "C", "C", "C", "C", "C", "C", "C", "C", "C", "C", "C", "C", "C", "C", "C", "C", "C", "C", "C", "C", "C", "C", "C", "C", "C", "C", "C", "C", "C", "C", "C", "C", "C", "C", "C", "C", "C", "C", "C", "C", "C", "C", "C", "C", "C", "C", "C", "C", "C", "C", "C", "C", "C", "C", "C", "C", "C", "C", "C", "C", "C", "C", "C", "C", "C", "C", "C", "C", "C", "C", "C", "C", "C", "C", "C", "C", "C", "C", "C", "C", "C", "C", "C", "C", "C", "C", "C", "C", "C", "C", "C", "C", "C", "C", "C", "C", "C", "C", "C", "C", "C", "C", "C", "C", "C", "C", "C", "C", "C", "C", "C", "C", "C", "C", "C", "C", "C", "C", "C", "C", "C", "C", "C", "C", "C", "C", "C", "C", "C", "C", "C", "C", "C", "C", "C", "C", "C", "C", "C", "C", "C", "C", "C", "C", "C", "C", "C", "C", "C", "C", "C", "C", "C", "O", "O", "O", "O", "O", "O", "O", "O", "O", "Ta", "Ta", "Ta", "Ta", "Ta", "Ta", "Ta", "Ta", "Ta", "Ta", "Ta", "Ta", "Ta", "Ta", "Ta", "Ta", "Ta", "Ta", "Ta", "Ta", "Ta", "Ta", "Ta", "Ta", "Ta", "Ta", "Ta", "Ta", "Ta", "Ta"], "cartesian_positions_angstrom": [[-5.572, -1.02, -15.338], [-3.278, 1.166, -15.334], [-7.819, 1.073, -15.294], [-1.038, 3.252, -15.294], [-10.091, -1.02, -15.282], [-5.466, 1.204, -13.39], [-3.394, 3.403, -13.383], [-7.751, -1.189, -13.347], [-1.087, 0.987, -13.343], [-10.082, 1.237, -13.334], [-4.965, -0.058, -11.954], [-2.454, 0.045, -11.954], [-8.844, 2.186, -11.95], [-6.368, 2.222, -11.951], [-11.308, 2.182, -11.951], [-3.84, 2.131, -11.95], [-7.528, 0.053, -11.9], [-1.28, 2.229, -11.899], [-10.07, -0.011, -11.887], [-5.012, -0.007, -10.543], [-6.311, 2.187, -10.537], [-2.503, 0.009, -10.538], [-3.798, 2.177, -10.543], [-8.822, 2.183, -10.528], [-7.549, 0.002, -10.523], [-11.323, 2.187, -10.527], [-1.27, 2.184, -10.523], [-10.077, 0.009, -10.51], [-6.287, 0.726, -10.034], [-2.53, 2.912, -10.023], [-3.769, 0.732, -10.02], [-7.56, -1.452, -10.014], [-5.044, 2.907, -10.02], [-1.255, 0.73, -10.009], [-8.813, 0.731, -10.007], [-10.071, -1.446, -10.004], [-11.339, 0.734, -10.003], [-3.773, 0.73, -8.477], [-6.29, 0.73, -8.489], [-2.53, 2.911, -8.478], [-8.811, 0.73, -8.473], [-7.557, 2.906, -8.474], [-5.042, 2.906, -8.479], [-1.257, 0.726, -8.471], [-11.332, 0.733, -8.468], [-10.072, -1.45, -8.47], [-6.296, -0.723, -7.966], [-2.517, 1.457, -7.959], [-5.037, 1.453, -7.965], [-1.265, 3.634, -7.955], [-0.0, 1.457, -7.954], [-7.551, 1.453, -7.962], [-3.784, -0.723, -7.957], [-8.814, -0.723, -7.955], [-10.07, 1.458, -7.956], [-6.292, -0.724, -6.423], [-1.264, 3.636, -6.415], [-7.55, 1.455, -6.422], [-11.33, -0.726, -6.414], [-2.521, 1.46, -6.416], [-10.072, 1.452, -6.417], [-5.031, 1.461, -6.422], [-8.814, -0.724, -6.416], [-3.78, 3.645, -6.413], [-1.258, 2.183, -5.901], [-2.517, 0.007, -5.898], [-0.002, 4.36, -5.904], [-7.552, 0.001, -5.907], [-5.041, 0.009, -5.904], [-3.778, 2.19, -5.901], [-6.294, 2.184, -5.91], [-10.072, 0.001, -5.9], [-8.81, 2.182, -5.908], [-1.26, 2.186, -4.36], [-2.515, 0.004, -4.358], [0.007, 4.364, -4.366], [-7.552, 0.001, -4.364], [-5.034, 0.008, -4.364], [-6.295, 2.186, -4.369], [-3.778, 2.187, -4.362], [-8.808, 2.179, -4.37], [-10.067, 0.003, -4.363], [-5.037, 2.914, -3.854], [-2.52, 2.91, -3.85], [-3.775, 0.734, -3.853], [0.004, 2.91, -3.853], [-1.251, 0.73, -3.852], [-8.809, 0.73, -3.851], [-10.062, -1.451, -3.852], [-6.295, 0.733, -3.854], [-7.554, -1.452, -3.852], [-5.036, 2.907, -2.313], [-2.518, 2.907, -2.313], [-3.777, 0.727, -2.313], [0.0, 2.907, -2.313], [-1.259, 0.727, -2.313], [-8.812, 0.727, -2.313], [-10.071, -1.454, -2.313], [-6.294, 0.727, -2.313], [-7.553, -1.454, -2.313], [-3.777, -0.727, -1.799], [-1.259, 3.634, -1.799], [-2.518, 1.454, -1.799], [-10.071, 1.454, -1.799], [0.0, 1.454, -1.799], [-7.553, 1.454, -1.799], [-8.812, -0.727, -1.799], [-5.036, 1.454, -1.799], [-6.294, -0.727, -1.799], [-3.777, -0.727, -0.257], [-1.259, 3.634, -0.257], [-2.518, 1.454, -0.257], [-10.071, 1.454, -0.257], [0.0, 1.454, -0.257], [-7.553, 1.454, -0.257], [-8.812, -0.727, -0.257], [-5.036, 1.454, -0.257], [-6.294, -0.727, -0.257], [-2.518, 0.0, 0.257], [0.0, 4.361, 0.257], [-1.259, 2.18, 0.257], [-8.812, 2.18, 0.257], [-10.071, 0.0, 0.257], [-6.294, 2.18, 0.257], [-7.553, 0.0, 0.257], [-3.777, 2.18, 0.257], [-5.036, 0.0, 0.257], [-2.518, 0.0, 1.799], [0.0, 4.361, 1.799], [-1.259, 2.18, 1.799], [-8.812, 2.18, 1.799], [-10.071, 0.0, 1.799], [-6.294, 2.18, 1.799], [-7.553, 0.0, 1.799], [-3.777, 2.18, 1.799], [-5.036, 0.0, 1.799], [-1.259, 0.727, 2.313], [-10.071, -1.454, 2.313], [0.0, 2.907, 2.313], [-7.553, -1.454, 2.313], [-8.812, 0.727, 2.313], [-5.036, 2.907, 2.313], [-6.294, 0.727, 2.313], [-2.518, 2.907, 2.313], [-3.777, 0.727, 2.313], [-1.267, 0.728, 3.853], [-10.074, -1.452, 3.85], [0.0, 2.912, 3.852], [-7.551, -1.452, 3.852], [-8.814, 0.73, 3.852], [-5.038, 2.911, 3.853], [-6.297, 0.731, 3.851], [-2.522, 2.911, 3.851], [-3.785, 0.727, 3.853], [-6.293, -0.721, 4.366], [-1.262, 3.634, 4.363], [-3.78, 3.634, 4.366], [-10.07, 1.457, 4.367], [-7.555, 1.454, 4.37], [-8.812, -0.726, 4.364], [-5.04, 1.459, 4.366], [-2.526, 1.457, 4.363], [-0.005, 1.455, 4.359], [-1.266, 3.639, 5.901], [-8.82, -0.724, 5.906], [-3.778, 3.638, 5.908], [-6.296, -0.723, 5.907], [-10.081, 1.458, 5.904], [-7.559, 1.455, 5.91], [-5.044, 1.455, 5.907], [-11.339, -0.726, 5.9], [-2.529, 1.458, 5.904], [-8.82, 2.181, 6.416], [-11.338, 2.183, 6.419], [-10.08, 0.004, 6.411], [-6.302, 2.184, 6.421], [-5.036, 0.001, 6.424], [-2.52, 0.007, 6.419], [-1.268, 2.185, 6.413], [-7.557, 0.002, 6.414], [-3.788, 2.182, 6.422], [-8.819, 2.19, 7.956], [-10.076, 0.004, 7.947], [-11.335, 2.185, 7.957], [-1.265, 2.18, 7.953], [-7.555, 0.001, 7.954], [-6.304, 2.181, 7.962], [-2.521, -0.0, 7.961], [-5.037, 0.0, 7.969], [-3.783, 2.185, 7.967], [-1.261, 0.73, 8.469], [-10.078, -1.444, 8.469], [-7.56, -1.449, 8.475], [-8.816, 0.73, 8.46], [-0.006, 2.908, 8.464], [-2.525, 2.907, 8.479], [-6.292, 0.727, 8.476], [-3.776, 0.729, 8.482], [-5.049, 2.906, 8.483], [-1.255, 0.728, 10.005], [-8.812, 0.727, 9.996], [-10.078, -1.447, 10.005], [-7.564, -1.447, 10.009], [-0.006, 2.911, 9.999], [-6.302, 0.727, 10.016], [-2.527, 2.909, 10.018], [-3.773, 0.729, 10.033], [-5.044, 2.909, 10.032], [-10.072, 1.46, 10.498], [-7.557, 1.461, 10.515], [-1.267, 3.635, 10.517], [-8.826, -0.724, 10.521], [-11.326, -0.721, 10.524], [-6.314, -0.723, 10.531], [-2.5, 1.458, 10.536], [-3.795, -0.731, 10.544], [-5.028, 1.449, 10.54], [-10.076, 1.437, 11.876], [-7.535, 1.497, 11.89], [-1.286, 3.675, 11.892], [-8.84, -0.733, 11.942], [-2.452, 1.495, 11.949], [-6.362, -0.689, 11.945], [-11.31, -0.733, 11.945], [-4.972, 1.387, 11.949], [-3.846, 3.572, 11.951], [-10.074, -1.685, 13.332], [-7.741, 0.254, 13.337], [-1.078, 2.437, 13.34], [-5.45, 2.652, 13.388], [-3.365, 0.473, 13.388], [-10.078, 0.417, 15.284], [-7.802, 2.511, 15.289], [-1.018, 0.332, 15.29], [-5.556, 0.423, 15.33], [-3.27, 2.604, 15.331], [-7.813, 0.366, 17.075], [-5.544, 2.586, 17.094], [-1.005, 2.55, 17.075], [-10.072, -1.79, 17.067], [-3.276, 0.408, 17.094], [-10.068, 0.384, 18.831], [-7.81, 2.559, 18.838], [-3.271, 2.582, 18.84], [-1.001, 0.386, 18.833], [-5.546, 0.395, 18.843], [-0.998, 2.577, 20.586], [-10.064, -1.8, 20.591], [-5.543, 2.567, 20.597], [-3.273, 0.402, 20.59], [-7.806, 0.386, 20.598], [-3.267, 2.589, 22.333], [-1.003, 0.409, 22.332], [-7.804, 2.575, 22.362], [-5.543, 0.372, 22.35], [-10.062, 0.37, 22.35]]}, "structure_relaxed_in_r2scan": {"lattice_angstrom": [[0.0, 4.361, 0.0], [-11.33, -2.18, 0.0], [2.281, 1.457, 39.456]], "species": ["Ta", "Ta", "Ta", "Ta", "Ta", "Ta", "Ta", "Ta", "Ta", "Ta", "O", "O", "O", "O", "O", "O", "O", "O", "O", "C", "C", "C", "C", "C", "C", "C", "C", "C", "C", "C", "C", "C", "C", "C", "C", "C", "C", "C", "C", "C", "C", "C", "C", "C", "C", "C", "C", "C", "C", "C", "C", "C", "C", "C", "C", "C", "C", "C", "C", "C", "C", "C", "C", "C", "C", "C", "C", "C", "C", "C", "C", "C", "C", "C", "C", "C", "C", "C", "C", "C", "C", "C", "C", "C", "C", "C", "C", "C", "C", "C", "C", "C", "C", "C", "C", "C", "C", "C", "C", "C", "C", "C", "C", "C", "C", "C", "C", "C", "C", "C", "C", "C", "C", "C", "C", "C", "C", "C", "C", "C", "C", "C", "C", "C", "C", "C", "C", "C", "C", "C", "C", "C", "C", "C", "C", "C", "C", "C", "C", "C", "C", "C", "C", "C", "C", "C", "C", "C", "C", "C", "C", "C", "C", "C", "C", "C", "C", "C", "C", "C", "C", "C", "C", "C", "C", "C", "C", "C", "C", "C", "C", "C", "C", "C", "C", "C", "C", "C", "C", "C", "C", "C", "C", "C", "C", "C", "C", "C", "C", "C", "C", "C", "C", "C", "C", "C", "C", "C", "C", "C", "C", "C", "C", "C", "C", "C", "C", "C", "C", "C", "C", "C", "C", "C", "C", "C", "C", "O", "O", "O", "O", "O", "O", "O", "O", "O", "Ta", "Ta", "Ta", "Ta", "Ta", "Ta", "Ta", "Ta", "Ta", "Ta", "Ta", "Ta", "Ta", "Ta", "Ta", "Ta", "Ta", "Ta", "Ta", "Ta", "Ta", "Ta", "Ta", "Ta", "Ta", "Ta", "Ta", "Ta", "Ta", "Ta"], "cartesian_positions_angstrom": [[-5.561, -1.03, -15.352], [-3.282, 1.161, -15.348], [-7.817, 1.049, -15.319], [-1.034, 3.227, -15.311], [-10.09, -1.01, -15.295], [-5.499, 1.166, -13.415], [-3.362, 3.361, -13.398], [-7.745, -1.186, -13.349], [-1.094, 0.992, -13.342], [-10.082, 1.218, -13.315], [-4.972, -0.046, -11.944], [-2.444, 0.038, -11.947], [-8.842, 2.182, -11.939], [-6.373, 2.222, -11.952], [-11.312, 2.182, -11.936], [-3.836, 2.13, -11.938], [-7.531, 0.06, -11.895], [-1.28, 2.239, -11.888], [-10.071, -0.039, -11.867], [-5.019, 0.005, -10.55], [-6.313, 2.196, -10.547], [-2.502, 0.012, -10.543], [-3.792, 2.184, -10.548], [-8.818, 2.191, -10.529], [-7.545, 0.013, -10.525], [-11.325, 2.189, -10.524], [-1.263, 2.188, -10.519], [-10.072, 0.009, -10.503], [-6.287, 0.74, -10.029], [-2.522, 2.916, -10.025], [-3.771, 0.734, -10.027], [-7.559, -1.442, -10.02], [-5.042, 2.916, -10.028], [-1.257, 0.732, -10.015], [-8.809, 0.739, -10.007], [-10.071, -1.447, -10.003], [-11.333, 0.736, -10.0], [-3.772, 0.733, -8.483], [-6.281, 0.744, -8.484], [-2.517, 2.919, -8.48], [-8.806, 0.74, -8.472], [-7.55, 2.916, -8.478], [-5.037, 2.922, -8.482], [-1.256, 0.74, -8.473], [-11.331, 0.739, -8.467], [-10.068, -1.45, -8.467], [-6.293, -0.711, -7.971], [-2.52, 1.465, -7.963], [-5.027, 1.468, -7.966], [-1.257, 3.649, -7.96], [0.004, 1.463, -7.959], [-7.546, 1.463, -7.964], [-3.773, -0.719, -7.964], [-8.808, -0.717, -7.964], [-10.069, 1.459, -7.956], [-6.292, -0.716, -6.427], [-1.256, 3.644, -6.418], [-7.548, 1.462, -6.424], [-11.329, -0.717, -6.419], [-2.518, 1.462, -6.42], [-10.065, 1.456, -6.421], [-5.034, 1.462, -6.423], [-8.806, -0.722, -6.422], [-3.777, 3.642, -6.421], [-1.259, 2.189, -5.906], [-2.517, 0.007, -5.908], [0.009, 4.369, -5.909], [-7.55, 0.009, -5.908], [-5.034, 0.009, -5.908], [-3.777, 2.188, -5.908], [-6.292, 2.191, -5.912], [-10.065, 0.004, -5.906], [-8.809, 2.186, -5.907], [-1.263, 2.185, -4.364], [-2.518, 0.001, -4.366], [0.001, 4.366, -4.368], [-7.554, 0.002, -4.366], [-5.035, 0.0, -4.366], [-6.294, 2.181, -4.369], [-3.777, 2.18, -4.367], [-8.811, 2.184, -4.367], [-10.07, 0.002, -4.366], [-5.035, 2.907, -3.854], [-2.522, 2.909, -3.853], [-3.777, 0.726, -3.854], [-0.0, 2.91, -3.856], [-1.259, 0.73, -3.854], [-8.812, 0.73, -3.854], [-10.069, -1.45, -3.851], [-6.294, 0.727, -3.855], [-7.552, -1.452, -3.854], [-5.036, 2.907, -2.313], [-2.518, 2.907, -2.313], [-3.777, 0.727, -2.313], [0.0, 2.907, -2.313], [-1.259, 0.727, -2.313], [-8.812, 0.727, -2.313], [-10.071, -1.454, -2.313], [-6.294, 0.727, -2.313], [-7.553, -1.454, -2.313], [-3.777, -0.727, -1.799], [-1.259, 3.634, -1.799], [-2.518, 1.454, -1.799], [-10.071, 1.454, -1.799], [0.0, 1.454, -1.799], [-7.553, 1.454, -1.799], [-8.812, -0.727, -1.799], [-5.036, 1.454, -1.799], [-6.294, -0.727, -1.799], [-3.777, -0.727, -0.257], [-1.259, 3.634, -0.257], [-2.518, 1.454, -0.257], [-10.071, 1.454, -0.257], [0.0, 1.454, -0.257], [-7.553, 1.454, -0.257], [-8.812, -0.727, -0.257], [-5.036, 1.454, -0.257], [-6.294, -0.727, -0.257], [-2.518, 0.0, 0.257], [0.0, 4.361, 0.257], [-1.259, 2.18, 0.257], [-8.812, 2.18, 0.257], [-10.071, 0.0, 0.257], [-6.294, 2.18, 0.257], [-7.553, 0.0, 0.257], [-3.777, 2.18, 0.257], [-5.036, 0.0, 0.257], [-2.518, 0.0, 1.799], [0.0, 4.361, 1.799], [-1.259, 2.18, 1.799], [-8.812, 2.18, 1.799], [-10.071, 0.0, 1.799], [-6.294, 2.18, 1.799], [-7.553, 0.0, 1.799], [-3.777, 2.18, 1.799], [-5.036, 0.0, 1.799], [-1.259, 0.727, 2.313], [-10.071, -1.454, 2.313], [0.0, 2.907, 2.313], [-7.553, -1.454, 2.313], [-8.812, 0.727, 2.313], [-5.036, 2.907, 2.313], [-6.294, 0.727, 2.313], [-2.518, 2.907, 2.313], [-3.777, 0.727, 2.313], [-1.263, 0.727, 3.852], [-10.074, -1.45, 3.851], [-0.005, 2.908, 3.855], [-7.555, -1.452, 3.852], [-8.816, 0.732, 3.854], [-5.04, 2.906, 3.853], [-6.296, 0.731, 3.855], [-2.522, 2.905, 3.853], [-3.781, 0.724, 3.855], [-6.296, -0.724, 4.364], [-1.266, 3.636, 4.365], [-3.781, 3.63, 4.366], [-10.077, 1.459, 4.364], [-7.556, 1.458, 4.366], [-8.814, -0.724, 4.361], [-5.037, 1.455, 4.369], [-2.524, 1.452, 4.366], [-0.005, 1.453, 4.364], [-1.265, 3.634, 5.906], [-8.814, -0.726, 5.902], [-3.782, 3.632, 5.909], [-6.297, -0.722, 5.906], [-10.075, 1.457, 5.904], [-7.552, 1.456, 5.907], [-5.039, 1.452, 5.91], [-11.332, -0.724, 5.903], [-2.523, 1.459, 5.908], [-8.813, 2.182, 6.415], [-11.336, 2.183, 6.413], [-10.074, 0.003, 6.412], [-6.294, 2.185, 6.421], [-5.037, -0.0, 6.422], [-2.524, 0.003, 6.418], [-1.262, 2.182, 6.417], [-7.556, 0.003, 6.415], [-3.784, 2.18, 6.426], [-8.809, 2.182, 7.955], [-10.075, 0.002, 7.949], [-11.333, 2.185, 7.953], [-1.262, 2.179, 7.955], [-7.555, 0.005, 7.953], [-6.295, 2.185, 7.965], [-2.519, 0.004, 7.963], [-5.034, 0.0, 7.966], [-3.779, 2.184, 7.971], [-1.258, 0.731, 8.474], [-10.071, -1.45, 8.462], [-7.556, -1.445, 8.469], [-8.816, 0.726, 8.464], [-0.005, 2.908, 8.462], [-2.52, 2.908, 8.477], [-6.291, 0.727, 8.475], [-3.774, 0.729, 8.489], [-5.04, 2.909, 8.491], [-1.259, 0.732, 10.01], [-8.816, 0.73, 9.999], [-10.076, -1.449, 10.001], [-7.559, -1.448, 10.005], [-0.004, 2.912, 9.997], [-6.294, 0.728, 10.018], [-2.527, 2.907, 10.019], [-3.776, 0.73, 10.039], [-5.043, 2.907, 10.04], [-10.075, 1.459, 10.51], [-7.554, 1.459, 10.514], [-1.268, 3.639, 10.514], [-8.822, -0.727, 10.52], [-11.327, -0.724, 10.521], [-6.314, -0.722, 10.542], [-2.504, 1.458, 10.542], [-3.794, -0.727, 10.554], [-5.026, 1.451, 10.556], [-10.073, 1.407, 11.875], [-7.536, 1.51, 11.883], [-1.289, 3.692, 11.882], [-8.853, -0.723, 11.932], [-2.446, 1.483, 11.946], [-6.372, -0.694, 11.946], [-11.297, -0.725, 11.933], [-4.978, 1.396, 11.949], [-3.845, 3.579, 11.948], [-10.073, -1.694, 13.326], [-7.74, 0.264, 13.326], [-1.08, 2.444, 13.327], [-5.457, 2.642, 13.409], [-3.359, 0.458, 13.41], [-10.073, 0.443, 15.289], [-7.798, 2.502, 15.308], [-1.016, 0.323, 15.308], [-5.557, 0.438, 15.344], [-3.264, 2.618, 15.348], [-7.814, 0.386, 17.095], [-5.547, 2.582, 17.107], [-1.001, 2.57, 17.092], [-10.072, -1.795, 17.075], [-3.272, 0.405, 17.107], [-10.068, 0.392, 18.831], [-7.812, 2.571, 18.837], [-3.272, 2.578, 18.844], [-1.004, 0.392, 18.843], [-5.548, 0.393, 18.851], [-1.001, 2.574, 20.602], [-10.071, -1.791, 20.609], [-5.548, 2.572, 20.612], [-3.279, 0.397, 20.598], [-7.81, 0.392, 20.612], [-3.278, 2.583, 22.342], [-1.004, 0.399, 22.338], [-7.81, 2.565, 22.371], [-5.549, 0.388, 22.358], [-10.067, 0.387, 22.356]]}}], "run_times": ["structure search with the learned potential PET-MAD, 4 runs (170 to 256 atoms): 1,081 to 1,712 s each on 16 vCPUs (AMD EPYC, Intel Xeon).", "r²SCAN relaxation in our DFT code, 4 runs (170 to 256 atoms): 260 to 803 s each on 16 vCPUs (AMD EPYC).", "r²SCAN single point in our DFT code, 4 runs (170 to 256 atoms): 531 to 1,033 s each on 16 vCPUs (AMD EPYC)."]}